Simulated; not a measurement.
{"formula": "Pt4Ge3Si", "space_group": "Pm", "property": "band gap", "method": {"name": "HSE06, without phonons or spin–orbit coupling", "program": "dft", "known_error": "In our tests HSE06 closed several narrow gaps, of up to 0.3 eV, and an optical one of 0.75 eV. A zero can also be false where the real crystal has a lower symmetry."}, "values": {"band_gap_eV": 0.0, "band_gap_with_spin_orbit_eV": null}, "structure": {"cell": {"a": 5.742, "b": 3.679, "c": 6.094, "beta": 90.15}, "sites": [["Pt", "1a", 0, 0, 0], ["Pt", "1a", 0.4855, 0, 0.1043], ["Pt", "1b", 0.006, 0.5, 0.6256], ["Pt", "1b", 0.4973, 0.5, 0.5052], ["Ge", "1a", 0.1807, 0, 0.3962], ["Ge", "1a", 0.6826, 0, 0.7236], ["Ge", "1b", 0.8098, 0.5, 0.2227], ["Si", "1b", 0.3112, 0.5, 0.8932]], "relaxed_in": "r²SCAN", "starting_structure": "a calculated one from the Open Quantum Materials Database"}, "ground_state": {"method": "r²SCAN", "program": "dft", "energy_above_hull_meV_per_atom": 22, "band_gap_eV": 0.0, "band_gap_with_spin_orbit_eV": 0.0, "magnetic_order": "none"}, "notes_on_the_results": {"notes": ["HSE06 with spin–orbit coupling wasn't run, since so plain a metal would have no gap with it either."]}, "run_times": {"this_property": ["HSE06 single point with band energies (8 atoms, 128 k-points, bands at 8 k-points): 33 s on 16 vCPUs (AMD EPYC)."]}}